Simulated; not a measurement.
{"material": "amorphous SiO₂/largely crystalline HfO₂ with an oxide layer of 50% Mo and 50% Zr", "family": "dipole layers between amorphous silica and largely crystalline hafnia", "design": {"dopant": "Zr", "codopant": "Mo", "share": 50}, "added_cations_1e14_per_cm2": {"Mo": 3.63, "Zr": 3.63}, "method": "Learned potentials made this structure. NEP89 quenched the two films, and PET-MAD relaxed them, and then, with every mass set to 25 u, melted the middle of the stack at 5000 K, held it at 3200 K for 4.5 ps, cooled it to 1400 K in 9 ps and then to 100 K, and relaxed it. r²SCAN at 500 eV (PAW, Γ point, dipole correction) then relaxed it for up to 12 steps, towards 0.12 eV/Å. Atoms tagged 0 stayed where the potentials put them, and those tagged 2 moved as one body. The undoped stacks' and crystalline oxides' values were calculated beforehand in the DFT code, with the same PAW files. A threshold shift is the vacuum step of a blank, which is the same stack with a layer of HfO₂, less this stack's.", "check_against_measurements": "This method missed its check: for six elements, differences between mean shifts were 0.32 V off, where 0.25 was allowed and predicting no change gives 0.44. That supports a large change's direction, and not its size. The other quantities are unchecked. No measured shift was compared for Mo. No measured shift was compared for Zr.", "limits": "There is no silicon channel, gate metal or fixed charge, and the layer was put at the interface by hand. The potentials have no explicit long-range electrostatics. PET-MAD's energies favour large dipoles more than r²SCAN's do, so it probably exaggerates differences between layers. The slab's free faces can set its gap. The melt's height is fixed by an assumed volume for each oxide, which the added thickness mostly repeats.", "note": "This is one small glass. Its step scatters from glass to glass by 0.6 to 1.2 V, depending on the layer, so only the mean of many is a prediction. A state's shares are as the DFT code divides it among the atoms, and another division would give other shares.", "zero_of_the_shifts": "The blank only adds HfO₂ to HfO₂, which should shift nothing, yet its vacuum step lies 0.26 ± 0.05 V from that of the stack with no layer, for an unknown cause. So the zero of these shifts is unsure by about that much, and those from the blank were mostly more negative than the measured ones. This layer's mean shift is negative from the blank and positive from the stack with no layer, so the calculation doesn't show which way it moves a threshold.", "threshold_shift_of_all_cells_V": {"mean": -0.153, "standard_error": 0.071, "cells": 123, "mean_from_the_stack_with_no_layer": 0.115}, "r2SCAN": {"vacuum_step_hafnia_less_silica_eV": -1.778, "slab_gap_eV": 3.017, "highest_filled_state_shares": {"O": 0.97, "Si": 0.02, "Hf": 0.0, "Mo": 0.0, "Zr": 0.01}, "lowest_empty_state_shares": {"O": 0.36, "Si": 0.02, "Hf": 0.0, "Mo": 0.57, "Zr": 0.05}, "threshold_shift_V": 0.772, "largest_force_left_eV_per_angstrom": 0.067, "dopants": {"Mo": {"effective_coordination_number": 4.0, "oxygen_bond_angstrom": 1.79, "share_of_its_oxygens_on_Si": 0.17, "share_of_its_oxygens_on_Hf": 0.28}, "Zr": {"effective_coordination_number": 4.82, "oxygen_bond_angstrom": 2.062, "share_of_its_oxygens_on_Si": 0.35, "share_of_its_oxygens_on_Hf": 0.35}}, "Si_O_Si_bridges": 43, "oxygens_on_one_Si": 10, "O_O_bonds": 0}, "structure_from_the_learned_potentials": {"cell_angstrom": [10.5, 10.5, 30.0], "elements": "O Si O Si O O O O O O Si O Si O O O O Si O Si O O O Si O O Si O O O O Si Si Si O O Si O Si O O O O O O O Si Si Si O Si O Si Si O Si O O O O Si O Si Si O O O O O O Si O O Hf O O Hf Hf Hf Hf O Hf O O Hf O Hf Hf Hf Hf O Hf O O O Hf O O Hf Hf O O O O O O O O O O O Hf Hf O O O O O Hf O Hf Hf O Hf Hf O O O Hf O O O O O O O Hf O O O O O O O Mo Mo O O O O O Zr O Zr O O Mo O Mo O O O O O Zr O O Zr O O O O", "tags": "0111001110100100101001000110011000001110001100011101000001111011111110112112122221121222211112211221122221221212112122212112111222211211111212111111111111111111111111111111", "positions_angstrom": [[3.092, 1.121, 7.616], [2.779, 10.028, 10.888], [5.387, 5.87, 9.906], [8.609, 9.691, 10.111], [2.183, 6.984, 5.825], [3.866, 6.94, 7.866], [1.463, 2.141, 9.602], [1.997, 10.113, 9.46], [5.469, 2.178, 12.146], [9.058, 6.115, 8.534], [4.695, 2.674, 13.486], [5.565, 9.463, 7.458], [1.804, 0.98, 8.582], [0.048, 6.773, 10.674], [3.583, 2.873, 5.802], [0.832, 9.074, 6.463], [8.623, 0.814, 9.853], [8.568, 6.41, 7.024], [4.126, 0.448, 10.633], [7.041, 9.083, 8.019], [3.903, 4.361, 8.099], [9.664, 4.927, 12.287], [1.005, 6.893, 8.136], [4.42, 4.039, 6.585], [9.868, 6.897, 6.134], [9.688, 8.726, 9.289], [8.648, 1.662, 14.272], [9.535, 0.22, 5.455], [8.294, 2.97, 8.085], [7.958, 0.235, 13.853], [6.782, 7.516, 11.836], [8.001, 0.454, 5.988], [0.483, 0.132, 6.19], [3.167, 1.306, 6.011], [6.786, 10.088, 5.25], [8.024, 4.979, 6.401], [3.036, 6.876, 11.496], [6.9, 4.964, 12.039], [8.273, 4.03, 12.082], [7.524, 7.674, 7.266], [7.779, 2.079, 5.809], [0.487, 0.898, 7.637], [7.155, 9.11, 9.601], [1.127, 4.415, 10.496], [7.997, 10.326, 7.517], [5.934, 3.531, 6.792], [3.774, 6.914, 6.221], [7.842, 2.234, 9.531], [4.871, 1.908, 10.675], [3.042, 8.453, 11.234], [7.532, 3.424, 6.733], [4.434, 6.438, 12.24], [3.947, 5.738, 8.972], [5.308, 9.598, 5.861], [4.627, 8.132, 5.509], [0.841, 7.464, 6.613], [4.285, 0.281, 5.443], [8.307, 2.92, 13.274], [8.637, 9.397, 11.696], [1.867, 0.058, 12.102], [2.032, 3.092, 10.756], [4.343, 5.45, 5.757], [10.201, 7.151, 9.162], [5.932, 6.188, 11.459], [8.345, 3.279, 10.658], [1.814, 6.111, 12.403], [3.669, 3.044, 10.503], [2.87, 6.112, 10.085], [7.066, 8.055, 14.46], [1.712, 0.873, 5.378], [0.487, 5.478, 11.518], [2.865, 7.63, 14.355], [3.754, 3.047, 22.743], [6.651, 8.084, 19.37], [1.925, 4.786, 17.644], [8.955, 8.293, 24.698], [6.263, 2.916, 16.446], [10.252, 3.042, 24.326], [2.34, 8.294, 23.225], [5.004, 3.042, 24.327], [6.475, 10.042, 22.936], [6.569, 1.406, 19.418], [6.062, 1.325, 17.548], [9.004, 6.542, 22.74], [9.09, 10.135, 20.531], [8.954, 1.295, 24.698], [10.251, 6.542, 24.326], [10.253, 10.041, 24.327], [7.589, 1.292, 23.222], [1.31, 8.196, 18.787], [2.24, 10.022, 19.116], [3.829, 2.939, 20.598], [10.252, 1.538, 14.524], [9.004, 10.041, 22.74], [3.706, 8.295, 24.701], [6.877, 4.803, 19.192], [6.251, 7.873, 17.426], [3.705, 4.799, 24.702], [2.339, 4.796, 23.226], [3.742, 6.643, 20.55], [5.573, 3.342, 19.72], [0.896, 4.793, 24.748], [3.705, 1.296, 24.7], [8.955, 4.794, 24.698], [1.226, 6.544, 22.937], [5.535, 6.175, 19.765], [9.005, 3.043, 22.739], [6.148, 8.292, 24.746], [8.792, 6.513, 16.076], [6.477, 3.042, 22.937], [4.941, 1.003, 20.486], [5.003, 10.042, 24.327], [1.234, 1.33, 19.369], [2.509, 8.264, 21.149], [6.147, 1.292, 24.748], [2.778, 6.974, 18.896], [1.226, 3.043, 22.938], [1.226, 10.044, 22.938], [7.59, 4.792, 23.222], [7.868, 1.362, 21.072], [2.338, 1.294, 23.226], [9.373, 6.545, 20.628], [0.014, 6.497, 18.368], [7.589, 8.293, 23.223], [3.6, 9.99, 20.668], [8.157, 2.086, 15.844], [2.506, 1.311, 21.116], [3.754, 10.044, 22.742], [5.002, 6.542, 24.326], [6.475, 6.542, 22.935], [3.755, 6.545, 22.742], [7.839, 4.696, 21.018], [4.29, 3.357, 16.917], [0.897, 8.293, 24.75], [1.626, 2.757, 12.267], [10.366, 4.879, 20.827], [9.366, 3.137, 20.631], [9.916, 4.108, 16.649], [8.038, 2.917, 18.84], [0.897, 1.292, 24.75], [3.044, 4.781, 21.008], [6.147, 4.791, 24.748], [10.314, 8.403, 20.213], [2.807, 2.592, 18.954], [2.505, 3.346, 16.959], [1.471, 8.545, 15.049], [5.85, 2.808, 14.596], [8.033, 6.528, 19.123], [9.937, 0.423, 18.53], [4.944, 8.577, 20.282], [7.897, 8.252, 21.105], [6.589, 6.699, 15.964], [4.026, 4.13, 13.269], [1.657, 1.304, 13.615], [1.287, 1.86, 17.065], [0.102, 8.449, 14.057], [7.232, 9.11, 12.977], [6.773, 4.806, 17.113], [10.3, 5.828, 16.685], [4.853, 5.973, 15.33], [5.753, 9.802, 12.67], [1.011, 8.474, 16.857], [1.054, 6.156, 15.47], [3.573, 1.638, 13.981], [9.72, 2.08, 17.294], [6.184, 2.022, 9.666], [0.047, 2.955, 18.983], [3.211, 5.533, 14.349], [10.388, 1.241, 20.915], [2.006, 10.212, 14.995], [7.433, 10.0, 19.282], [2.236, 3.797, 15.23]]}, "structure_after_r2SCAN": {"cell_angstrom": [10.5, 10.5, 30.0], "elements": "O Si O Si O O O O O O Si O Si O O O O Si O Si O O O Si O O Si O O O O Si Si Si O O Si O Si O O O O O O O Si Si Si O Si O Si Si O Si O O O O Si O Si Si O O O O O O Si O O Hf O O Hf Hf Hf Hf O Hf O O Hf O Hf Hf Hf Hf O Hf O O O Hf O O Hf Hf O O O O O O O O O O O Hf Hf O O O O O Hf O Hf Hf O Hf Hf O O O Hf O O O O O O O Hf O O O O O O O Mo Mo O O O O O Zr O Zr O O Mo O Mo O O O O O Zr O O Zr O O O O", "tags": "0111001110100100101001000110011000001110001100011101000001111011111110112112122221121222211112211221122221221212112122212112111222211211111212111111111111111111111111111111", "positions_angstrom": [[3.092, 1.121, 7.616], [2.831, 9.967, 10.837], [5.394, 5.853, 9.901], [8.636, 9.671, 10.089], [2.183, 6.984, 5.825], [3.866, 6.94, 7.866], [1.471, 2.114, 9.629], [2.009, 10.094, 9.439], [5.538, 2.024, 12.097], [9.058, 6.115, 8.534], [4.798, 2.533, 13.447], [5.565, 9.463, 7.458], [1.804, 0.98, 8.582], [0.073, 6.731, 10.66], [3.583, 2.873, 5.802], [0.832, 9.074, 6.463], [8.652, 0.794, 9.852], [8.568, 6.41, 7.024], [4.189, 0.357, 10.57], [7.041, 9.083, 8.019], [3.903, 4.361, 8.099], [9.684, 4.903, 12.278], [1.005, 6.893, 8.136], [4.42, 4.039, 6.585], [9.868, 6.897, 6.134], [9.71, 8.708, 9.273], [8.751, 1.594, 14.229], [9.535, 0.22, 5.455], [8.294, 2.97, 8.085], [8.084, 0.172, 13.812], [6.801, 7.468, 11.812], [8.001, 0.454, 5.988], [0.483, 0.132, 6.19], [3.167, 1.306, 6.011], [6.786, 10.088, 5.25], [8.024, 4.979, 6.401], [3.058, 6.832, 11.491], [6.931, 4.913, 12.04], [8.314, 3.989, 12.068], [7.524, 7.674, 7.266], [7.779, 2.079, 5.809], [0.487, 0.898, 7.637], [7.17, 9.108, 9.601], [1.166, 4.355, 10.552], [7.997, 10.326, 7.517], [5.934, 3.531, 6.792], [3.774, 6.914, 6.221], [7.864, 2.208, 9.513], [4.914, 1.822, 10.627], [3.11, 8.397, 11.191], [7.532, 3.424, 6.733], [4.451, 6.356, 12.24], [3.947, 5.738, 8.972], [5.308, 9.598, 5.861], [4.627, 8.132, 5.509], [0.841, 7.464, 6.613], [4.285, 0.281, 5.443], [8.404, 2.863, 13.25], [8.689, 9.34, 11.666], [1.956, -0.017, 12.088], [2.079, 3.034, 10.788], [4.343, 5.45, 5.757], [10.21, 7.134, 9.159], [5.962, 6.137, 11.447], [8.366, 3.247, 10.644], [1.845, 6.083, 12.396], [3.71, 2.958, 10.497], [2.869, 6.067, 10.086], [7.326, 7.945, 14.42], [1.712, 0.873, 5.378], [0.518, 5.452, 11.524], [3.017, 7.555, 14.305], [4.043, 2.852, 22.588], [6.91, 7.892, 19.256], [2.08, 4.656, 17.577], [9.243, 8.098, 24.543], [6.409, 2.784, 16.367], [10.54, 2.847, 24.171], [2.629, 8.099, 23.07], [5.292, 2.847, 24.173], [6.764, 9.847, 22.781], [6.829, 1.214, 19.261], [6.187, 1.18, 17.438], [9.292, 6.346, 22.585], [9.355, 9.955, 20.373], [9.243, 1.1, 24.543], [10.54, 6.346, 24.171], [10.541, 9.846, 24.172], [7.877, 1.097, 23.067], [1.607, 8.018, 18.737], [2.536, 9.85, 18.943], [4.087, 2.748, 20.444], [10.356, 1.494, 14.568], [9.292, 9.846, 22.586], [3.994, 8.1, 24.546], [7.142, 4.617, 19.061], [6.453, 7.73, 17.324], [3.994, 4.604, 24.547], [2.628, 4.6, 23.071], [4.019, 6.45, 20.387], [5.836, 3.163, 19.597], [1.184, 4.598, 24.593], [3.994, 1.1, 24.546], [9.244, 4.599, 24.544], [1.515, 6.349, 22.782], [5.811, 5.99, 19.64], [9.294, 2.848, 22.585], [6.437, 8.097, 24.591], [9.082, 6.454, 16.125], [6.765, 2.847, 22.782], [5.203, 0.812, 20.326], [5.291, 9.846, 24.172], [1.49, 1.141, 19.193], [2.755, 8.072, 20.97], [6.436, 1.097, 24.594], [3.098, 6.808, 18.718], [1.514, 2.848, 22.784], [1.515, 9.849, 22.783], [7.878, 4.597, 23.068], [8.136, 1.179, 20.926], [2.627, 1.099, 23.071], [9.663, 6.352, 20.457], [0.292, 6.305, 18.445], [7.877, 8.098, 23.068], [3.873, 9.809, 20.515], [8.288, 1.993, 15.8], [2.768, 1.118, 20.957], [4.043, 9.849, 22.587], [5.291, 6.347, 24.171], [6.764, 6.347, 22.78], [4.043, 6.35, 22.587], [8.116, 4.508, 20.87], [4.494, 3.362, 16.854], [1.186, 8.098, 24.595], [1.711, 2.671, 12.302], [10.628, 4.671, 20.727], [9.632, 2.945, 20.485], [10.112, 4.028, 16.615], [8.289, 2.731, 18.698], [1.186, 1.097, 24.595], [3.321, 4.591, 20.856], [6.436, 4.596, 24.593], [10.591, 8.269, 20.13], [3.052, 2.422, 18.804], [2.713, 3.245, 16.869], [1.561, 8.355, 15.001], [5.979, 2.642, 14.53], [8.289, 6.339, 18.975], [10.175, 0.273, 18.357], [5.214, 8.381, 20.19], [8.173, 8.056, 20.954], [6.845, 6.555, 15.896], [4.172, 4.001, 13.207], [1.767, 1.196, 13.621], [1.529, 1.734, 16.896], [0.21, 8.184, 13.999], [7.32, 9.032, 12.968], [7.015, 4.668, 16.992], [10.576, 5.726, 16.698], [5.101, 5.866, 15.205], [5.805, 9.702, 12.803], [1.121, 8.2, 16.82], [1.288, 6.011, 15.422], [3.679, 1.509, 13.99], [9.957, 1.937, 17.12], [6.213, 1.976, 9.615], [0.311, 2.775, 18.842], [3.432, 5.458, 14.279], [10.665, 1.039, 20.756], [1.97, 10.059, 14.983], [7.685, 9.816, 19.137], [2.45, 3.718, 15.158]]}, "run_times": ["melt and quench of 2 cells with the learned potential PET-MAD, 64 runs (172 atoms): 2,144 to 6,633 s each on 4 vCPUs (AMD EPYC, Intel Xeon).", "r²SCAN relaxation, 127 runs (172 atoms): 118 to 975 s each on 16 vCPUs (AMD EPYC, Intel Xeon).", "HSE06 single point, 4 runs (172 atoms): 532 to 841 s each on 16 vCPUs (AMD EPYC)."]}